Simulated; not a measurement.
{"formula": "C16H14Cu2I2S2", "space_group": "P-1", "property": "electric field gradients and quadrupole couplings", "method": {"name": "r²SCAN+rVV10", "program": "dft", "known_error": "In our tests on 74 crystals, 83 quadrupole couplings of various elements lay typically 10% from the measured ones, and within 25% four times in five, though small ones can be far off."}, "notes": ["The gradients are for atoms at rest. Vzz is the tensor's principal value of largest size. A coupling is the size of eQVzz/h, for the isotope's tabulated quadrupole moment Q (Stone, IAEA, INDC(NDS)-0833, 2021). A site's number counts its element's sites in the structure's order.", "Spin–orbit coupling is left out, which can move the gradients at and beside I. In our tests it moved some heavy elements' by next to nothing, and Bi's in Bi₂Se₃ by over half.", "Our tests had no ²H. Where water or a CH₃, NH₃ or NH₄ group turns, a measured coupling is an average, and can be far smaller.", "The remaining notes are on the crystal's structure and ground state.", "r²SCAN binds monovalent Cu in halides too weakly against divalent Cu and the metal, by 0.3 to 0.5 eV for each Cu atom in our tests against measurement. So it makes the real CuCl, CuBr and CuI unstable, and halides with less Cu too stable.", "r²SCAN+rVV10 puts Cu's and Ag's filled d levels too high, so such a compound's gap is typically 0.6 to 1.1 eV too narrow, and can close."], "caution": "Some of these results are doubtful; see the notes after them.", "values": {"sites": {"Cu1": {"Vzz_1e21_V_per_m2": -1.93, "asymmetry": 0.55, "Vzz_axis": "towards a neighbouring S", "isotope": "63Cu", "quadrupole_coupling_size_MHz": 10.2, "highest_NQR_line_MHz": 5.38}, "Cu2": {"Vzz_1e21_V_per_m2": -2.27, "asymmetry": 0.77, "Vzz_axis": "towards a neighbouring S", "isotope": "63Cu", "quadrupole_coupling_size_MHz": 12.1, "highest_NQR_line_MHz": 6.62}, "C1": {"Vzz_1e21_V_per_m2": -1.87, "asymmetry": 0.16}, "C2": {"Vzz_1e21_V_per_m2": 2.49, "asymmetry": 0.65}, "C3": {"Vzz_1e21_V_per_m2": 2.64, "asymmetry": 0.19}, "C4": {"Vzz_1e21_V_per_m2": 3.01, "asymmetry": 0.16}, "C5": {"Vzz_1e21_V_per_m2": -2.6, "asymmetry": 0.1}, "C6": {"Vzz_1e21_V_per_m2": 2.94, "asymmetry": 0.08}, "C7": {"Vzz_1e21_V_per_m2": 2.9, "asymmetry": 0.15}, "C8": {"Vzz_1e21_V_per_m2": 2.52, "asymmetry": 0.25}, "C9": {"Vzz_1e21_V_per_m2": 3.03, "asymmetry": 0.12}, "C10": {"Vzz_1e21_V_per_m2": 2.61, "asymmetry": 0.18}, "C11": {"Vzz_1e21_V_per_m2": 3.16, "asymmetry": 0.01}, "C12": {"Vzz_1e21_V_per_m2": -2.65, "asymmetry": 0.03}, "C13": {"Vzz_1e21_V_per_m2": 2.5, "asymmetry": 0.25}, "C14": {"Vzz_1e21_V_per_m2": 2.94, "asymmetry": 0.18}, "C15": {"Vzz_1e21_V_per_m2": 2.46, "asymmetry": 0.69}, "C16": {"Vzz_1e21_V_per_m2": -1.89, "asymmetry": 0.15}, "H1": {"Vzz_1e21_V_per_m2": 2.86, "asymmetry": 0.06, "isotope": "2H", "quadrupole_coupling_size_MHz": 0.197, "highest_NQR_line_MHz": 0.151}, "H2": {"Vzz_1e21_V_per_m2": 2.66, "asymmetry": 0.04, "isotope": "2H", "quadrupole_coupling_size_MHz": 0.184, "highest_NQR_line_MHz": 0.139}, "H3": {"Vzz_1e21_V_per_m2": 2.81, "asymmetry": 0.07, "isotope": "2H", "quadrupole_coupling_size_MHz": 0.194, "highest_NQR_line_MHz": 0.149}, "H4": {"Vzz_1e21_V_per_m2": 2.88, "asymmetry": 0.07, "isotope": "2H", "quadrupole_coupling_size_MHz": 0.199, "highest_NQR_line_MHz": 0.152}, "H5": {"Vzz_1e21_V_per_m2": 2.86, "asymmetry": 0.06, "isotope": "2H", "quadrupole_coupling_size_MHz": 0.198, "highest_NQR_line_MHz": 0.151}, "H6": {"Vzz_1e21_V_per_m2": 2.72, "asymmetry": 0.04, "isotope": "2H", "quadrupole_coupling_size_MHz": 0.188, "highest_NQR_line_MHz": 0.143}, "H7": {"Vzz_1e21_V_per_m2": 2.98, "asymmetry": 0.09, "isotope": "2H", "quadrupole_coupling_size_MHz": 0.206, "highest_NQR_line_MHz": 0.159}, "H8": {"Vzz_1e21_V_per_m2": 2.67, "asymmetry": 0.03, "isotope": "2H", "quadrupole_coupling_size_MHz": 0.184, "highest_NQR_line_MHz": 0.14}, "H9": {"Vzz_1e21_V_per_m2": 2.87, "asymmetry": 0.05, "isotope": "2H", "quadrupole_coupling_size_MHz": 0.199, "highest_NQR_line_MHz": 0.152}, "H10": {"Vzz_1e21_V_per_m2": 2.92, "asymmetry": 0.08, "isotope": "2H", "quadrupole_coupling_size_MHz": 0.202, "highest_NQR_line_MHz": 0.155}, "H11": {"Vzz_1e21_V_per_m2": 2.86, "asymmetry": 0.06, "isotope": "2H", "quadrupole_coupling_size_MHz": 0.198, "highest_NQR_line_MHz": 0.151}, "H12": {"Vzz_1e21_V_per_m2": 2.95, "asymmetry": 0.06, "isotope": "2H", "quadrupole_coupling_size_MHz": 0.204, "highest_NQR_line_MHz": 0.156}, "H13": {"Vzz_1e21_V_per_m2": 2.65, "asymmetry": 0.04, "isotope": "2H", "quadrupole_coupling_size_MHz": 0.183, "highest_NQR_line_MHz": 0.139}, "H14": {"Vzz_1e21_V_per_m2": 2.84, "asymmetry": 0.08, "isotope": "2H", "quadrupole_coupling_size_MHz": 0.196, "highest_NQR_line_MHz": 0.151}, "S1": {"Vzz_1e21_V_per_m2": -22.3, "asymmetry": 0.68, "isotope": "33S", "quadrupole_coupling_size_MHz": 37.5, "highest_NQR_line_MHz": 20.1}, "S2": {"Vzz_1e21_V_per_m2": -21.1, "asymmetry": 0.76, "isotope": "33S", "quadrupole_coupling_size_MHz": 35.4, "highest_NQR_line_MHz": 19.3}, "I1": {"Vzz_1e21_V_per_m2": 22.0, "asymmetry": 0.87, "isotope": "127I", "quadrupole_coupling_size_MHz": 366, "highest_NQR_line_MHz": 98.9}, "I2": {"Vzz_1e21_V_per_m2": -26.2, "asymmetry": 0.93, "isotope": "127I", "quadrupole_coupling_size_MHz": 436, "highest_NQR_line_MHz": 117}}}, "structure": {"cell": {"a": 7.207, "b": 12.158, "c": 12.431, "alpha": 116.9, "beta": 106.69, "gamma": 95.01}, "sites": [["Cu", "2i", 0.0913, 0.4863, 0.0974], ["Cu", "2i", 0.399, 0.3866, 0.9472], ["C", "2i", 0.0094, 0.5152, 0.4615], ["C", "2i", 0.0334, 0.5485, 0.3679], ["C", "2i", 0.0495, 0.1819, 0.1606], ["C", "2i", 0.0913, 0.8996, 0.6173], ["C", "2i", 0.1251, 0.3139, 0.2385], ["C", "2i", 0.1282, 0.8957, 0.5121], ["C", "2i", 0.1664, 0.102, 0.1784], ["C", "2i", 0.2058, 0.997, 0.7426], ["C", "2i", 0.2807, 0.9897, 0.5327], ["C", "2i", 0.3168, 0.3654, 0.3339], ["C", "2i", 0.357, 0.1527, 0.2743], ["C", "2i", 0.3609, 0.0896, 0.7631], ["C", "2i", 0.3984, 0.0863, 0.6575], ["C", "2i", 0.4312, 0.2843, 0.3513], ["C", "2i", 0.4491, 0.1718, 0.028], ["C", "2i", 0.4855, 0.0515, 0.011], ["H", "2i", -0.0289, 0.828, 0.6028], ["H", "2i", 0.0712, 0.3967, 0.651], ["H", "2i", 0.1012, 0.8572, 0.9119], ["H", "2i", 0.0354, 0.8224, 0.4141], ["H", "2i", 0.108, -0.0007, 0.1185], ["H", "2i", 0.1843, 0.6048, 0.3982], ["H", "2i", 0.1747, 0.9983, 0.8229], ["H", "2i", 0.2928, 0.1738, 0.0145], ["H", "2i", 0.3071, -0.0113, 0.4507], ["H", "2i", 0.378, 0.4676, 0.3933], ["H", "2i", 0.4477, 0.0904, 0.2883], ["H", "2i", 0.4185, 0.6757, 0.5763], ["H", "2i", 0.4584, 0.7487, 0.8755], ["H", "2i", 0.5183, 0.1589, 0.6735], ["S", "2i", 0.0301, 0.5909, 0.7942], ["S", "2i", 0.4788, 0.7858, 0.0806], ["I", "2i", -0.0025, 0.7012, 0.1398], ["I", "2i", 0.5052, 0.459, 0.8011]], "relaxed_in": "r²SCAN+rVV10", "starting_structure": "a measured one from the Crystallography Open Database"}, "ground_state": {"method": "r²SCAN+rVV10", "program": "dft", "energy_above_hull_meV_per_atom": 194, "magnetic_order": "none"}, "notes_on_the_results": {"notes": ["By Löwdin's projections, Cu1's d orbitals hold 9.87 electrons, and dxy + dx²−y² − (dxz + dyz)/2 − dz² is +0.02, with z along the axis of Vzz; Cu2's d orbitals hold 9.87 electrons, and dxy + dx²−y² − (dxz + dyz)/2 − dz² is +0.02, with z along the axis of Vzz. These counts move charge from anions to cations, so they compare only between sites with like neighbours, and to about 0.03 electron. A positive imbalance makes Vzz more positive, but uneven p orbitals, which aren't counted, often outweigh it.", "Where the asymmetry is near 1, Vzz's sign and axis say little.", "The remaining notes are on the crystal's structure and ground state.", "Its volume ends 5% smaller than in the measured structure from which it began."]}, "run_times": {"this_property": ["r²SCAN+rVV10 single point with electric field gradients (72 atoms, 45 k-points): 1.7 min on 16 vCPUs (Intel Xeon).", "r²SCAN+rVV10 single point (72 atoms, 45 k-points): 1.9 min on 16 vCPUs (Intel Xeon).", "Together these used 59 vCPU-minutes."]}}